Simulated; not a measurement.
{"formula": "CaTiO3", "space_group": "Pnma", "property": "point defect", "of": {"defect": "Ti on Ca's site"}, "method": {"name": "r²SCAN supercell at one k-point, searched from several starting structures in PBEsol, relaxed in VASP, given its energies by single points in our DFT code, corrected for its size, and set against HSE06's band edges", "program": "VASP 6.6.1 for the supercells' structures, with our DFT code for their energies, our DFT code for the band edges and the permittivity, and pydefect 0.10.1 for the correction", "known_error": "This sort of defect wasn't checked systematically, but donors' levels deeper than 0.1 eV were 0.4 eV from measured ones on average, and anion vacancies' 0.6 eV; formation energies were 0.5 eV off for Schottky and Frenkel pairs, nearly all in halides, and a like calculation of neutral oxygen vacancies was 0.8 eV off. All those tests but the oxygen vacancies' had VASP's energies for the supercells, and not our DFT code's. The cells weren't relaxed again in our DFT code, which would usually change the energies only slightly. A capture's relaxation and emission peak are more sensitive to that."}, "notes": ["Charges from +2 to 0 were calculated, in a supercell of 80 atoms whose images lie 10.7 Å apart. There, at one mean-value k-point, away from Γ, VASP relaxed nine defect structures with PBEsol, and then, with r²SCAN, the best at each charge that the defect held. A relaxation stops, often at its first step in the second functional, once it is predicted to gain under 4 meV more in the first or 8 meV in the second, and that gain is counted. One that runs out of steps may have up to 50 meV left. The size correction (after Kumagai and Oba) uses a static permittivity taken as over 200. In our DFT code's perturbation theory with r²SCAN a polar vibration is imaginary, at 34i cm⁻¹, so the crystal has no static permittivity of its own, and that vibration is taken as real and very soft.", "Where Ti has a partly filled d or f shell, its levels are less sure, since r²SCAN misplaces such a shell.", "Places off the site weren't searched at a charge of +2, and so small an ion may lie lower at one. Only the nearest neighbours are listed, so longer bonds may be left out. In such a compound of Ti, HSE06's gap may be too wide as well as too narrow, and the levels' depths err with it. The edges' error also passes into the formation energies of charged states, and of those with a shallow or localised carrier.", "The remaining notes are on the crystal's structure and ground state.", "The gap in r²SCAN is typically 20 to 30% too narrow, by our tests."], "caution": "Some of these results are doubtful; see the notes after them.", "structure": {"cell": {"a": 5.451, "b": 7.624, "c": 5.362}, "sites": [["Ca", "4c", 0.042, 0.25, 0.4913], ["Ti", "4a", 0, 0, 0], ["O", "4c", 0.481, 0.25, 0.5768], ["O", "8d", 0.21, 0.5403, 0.7094]], "relaxed_in": "r²SCAN", "starting_structure": "a measured one from the Crystallography Open Database"}, "values": {"host_band_gap_eV": 3.92, "stable_charges": [2, 1, 0], "further_charges_may_be_stable": true, "transition_levels": [{"charges": "+2/+1", "above_valence_band_eV": 3.4, "below_conduction_band_eV": 0.53}, {"charges": "+1/0", "above_valence_band_eV": null, "below_conduction_band_eV": null}], "formation_energy_with_fermi_level_at_valence_band_top_eV": {"+2": -6.27, "+1": -2.87, "0": null}, "formation_energy_with_fermi_level_in_mid_gap_eV": -2.35, "growth_for_these_energies": {"favours_the_defect": "most", "chemical_potentials_from_elements_at_0_K_eV": {"Ti": -1.0, "Ca": -2.42}, "in_equilibrium_with": ["solid Ti₂O₃ from the Materials Project"]}, "opposite_growth": {"chemical_potentials_from_elements_at_0_K_eV": {"Ti": -8.57, "Ca": -5.37}, "in_equilibrium_with": ["O₂ gas at 1000 K and 1 bar", "solid Ca₂TiO₄ (structure by analogy)"], "adds_to_formation_energy_eV": 4.61}, "unpaired_electrons": {"+2": 0, "+1": 1}, "capture_of_a_carrier": {"charge_before": 1, "captures": "hole", "zero_phonon_line_eV": 3.4, "relaxation_energy_eV": 0.95, "mean_phonon_energy_meV": 73, "huang_rhys_factor": null, "classical_barrier_to_nonradiative_capture_eV": null, "emission_peak_if_radiative_eV": 2.45, "emission_width_at_300_K_eV": 0.66}}, "ground_state": {"method": "r²SCAN", "program": "our DFT code", "energy_above_hull_meV_per_atom": 0, "magnetic_order": "none"}, "notes_on_the_results": {"notes": ["By its imaginary polar vibration the perfect crystal would distort at 0 K, and these numbers are for the undistorted form.", "Aligned by the mean electrostatic potential, HSE06's valence-band top lies 0.67 eV below r²SCAN's, and its conduction-band bottom 0.44 eV above r²SCAN's, whose gap is 2.81 eV with the supercell's settings. Unless it is said below, a deep level stays put while those edges move, so its depth changes by that edge's shift.", "The formation energies and levels are from single points in our DFT code with r²SCAN, at the same k-point, on the structures that VASP relaxed: the perfect cell's and the defect's at charges of +2, +1 and 0, and also as the trapped electron distorts it. The elements' energies are our DFT code's too, as the chemical potentials are. The structures, the spins, the orbitals that decide which states count, the band masses and the relaxation that follows a capture are VASP's. So are r²SCAN's own gap and band edges above, and the energy by which the perfect crystal traps a carrier, which therefore compares only roughly with the energies here.", "The level (+1/0) isn't given: a further electron may well be held like the one before it, but this method can't show how deeply. It isn't known whether the defect can turn negative.", "At a charge of +2, it has 8 O at 1.92 to 2.85 Å, where Ca had 8 O at 2.34 to 2.67 Å. At a charge of +1, with one unpaired electron and 78% of the atoms' spin on one Ti, it has 5 O at 1.98 to 2.32 Å, where Ca had 8 O at 2.34 to 2.67 Å (of which 3 O are now 2.91 to 3.17 Å away), and lies 0.6 Å off the site.", "At a charge of +1 the defect can capture a hole from the valence-band top, which frees 3.40 eV. The atoms then move, by 5.9 amu^½ Å in mass-weighted distance, and give 0.95 eV to phonons, so the emission peaks at 2.45 eV. Of that relaxation, 0.41 eV is the correction for the cell's size, mostly for the ions' polarisation beyond it. The motion and its forces are only those within the cell. By the forces that set off that motion, the phonons' mean energy is 73 meV. That makes the band 0.62 eV wide at half its height in the cold, and 0.66 eV at 300 K. The classical barrier to capture and the Huang–Rhys factor are too sensitive to the small forces that were left on the initial structure to be given. Any error in HSE06's gap passes into these energies. Stiff modes rule the phonons' mean energy, and far softer ones the atoms' motion, so a Huang–Rhys factor made from that energy couldn't be trusted. The hole is taken from its band's edge, though by this method it first traps itself in this crystal, by 0.49 eV, which would lower the zero-phonon line by as much. In our tests in GaN, this method's emission peaks were 0.15 to 0.9 eV too low.", "These further numbers aren't settled. By r²SCAN's own states, at +2, +1 and 0, (+1/0) lies 0.91 eV inside the conduction band. A carrier in a wide orbital is counted from its band edge there, and moves with it from r²SCAN to HSE06. The energy of so spread an electron depends on the cell. At its one k-point, the perfect crystal's lowest empty level lies 0.24 eV above the conduction-band bottom.", "These numbers aren't settled, and are only for information. With the Fermi level at the valence-band top, the formation energy came out at 1.05 eV or less at a charge of 0. A bound isn't a run's energy, but that of the next charge with a weakly bound carrier added.", "O₂ is taken as no richer than at 1000 K and 1 bar, and all else is at 0 K. With the Fermi level less than 3.14 eV above the valence-band top its energy is below zero, so it would form until it had pushed the Fermi level back."]}, "run_times": {"this_property": ["Our DFT code, r²SCAN single point, 6 runs: from 8 s (20 atoms, 36 k-points) to 87 s (80 atoms, 1 k-point) on 4 vCPUs, summing to 4.1 min.", "Our DFT code, HSE06 single point with band energies (20 atoms, 54 k-points, bands at 3 k-points): 67 s on 16 vCPUs (AMD EPYC).", "Our DFT code, r²SCAN single point with band energies, 2 runs (20 atoms, 96 k-points): 12 s (bands at 14 k-points) and 17 s (bands at 4 k-points) on 4 vCPUs.", "Our DFT code, r²SCAN DFPT Γ-point phonons, permittivity and Born charges with their ground state (20 atoms, 72 k-points, further k-points of its own for the field's response): 75 s on 16 vCPUs (AMD EPYC).", "Our DFT code, r²SCAN DFPT Γ-point phonons with their ground state (20 atoms, 280 k-points): 2.1 min on 16 vCPUs (AMD EPYC).", "pydefect, finite-size charge corrections, 15 runs: 2 to 4 s each on 4 vCPUs, summing to 36 s.", "Its runs, timed or not, include those on the perfect crystal, and any on an element, but not those behind its hull of competing phases."]}}